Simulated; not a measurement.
{"formula": "CuCd2InSe4", "space_group": "Cm", "property": "band gap", "method": {"name": "HSE06, without phonons or spin–orbit coupling, but for the values that name the coupling", "program": "dft", "known_error": "In our tests on 80 compounds of Cu or Ag, HSE06 missed the measured gap by 0.35 eV on average, and was usually too narrow."}, "notes": ["The change that spin–orbit coupling makes to the gap is from HSE06 made self-consistent with it.", "The remaining notes are on the crystal's structure and ground state.", "r²SCAN+rVV10 puts Cu's and Ag's filled d levels too high, so such a compound's gap is typically 0.6 to 1.1 eV too narrow, and can close."], "structure": {"cell": {"a": 15.598, "b": 4.194, "c": 7.246, "beta": 117.7}, "sites": [["Cu", "2a", 0, 0, 0], ["Cd", "2a", 0.2462, 0, 0.8856], ["Cd", "2a", 0.7439, 0, 0.4133], ["In", "2a", 0.4993, 0, 0.4722], ["Se", "2a", 0.0536, 0, 0.727], ["Se", "2a", 0.3108, 0, 0.2961], ["Se", "2a", 0.5544, 0, 0.1859], ["Se", "2a", 0.8244, 0, 0.8156]], "relaxed_in": "r²SCAN+rVV10", "starting_structure": "a calculated one from the Materials Project"}, "values": {"band_gap_eV": 0.7, "gap_type": "direct", "valence_top_at": "Γ", "conduction_bottom_at": "Γ", "least_direct_gap_eV": 0.7, "band_gap_with_spin_orbit_eV": 0.66, "least_direct_gap_with_spin_orbit_eV": 0.66}, "measured": ["Measured on CuCd2InSe4 (alloy, F-43m): band gap 1.05 eV."], "ground_state": {"method": "r²SCAN+rVV10", "program": "dft", "energy_above_hull_meV_per_atom": 28, "band_gap_eV": 0.0, "magnetic_order": "none"}, "notes_on_the_results": {"notes": ["The structure was relaxed as a metal's, since r²SCAN+rVV10 leaves it no gap."]}, "run_times": {"this_property": ["HSE06 single point with band energies, 6 runs (8 atoms): from 29 s (36 k-points, bands at 4 k-points) to 49 s (80 k-points, bands at 5 k-points) on 16 vCPUs (AMD EPYC), summing to 4.0 min.", "HSE06 single point, 3 runs (8 atoms): from 50 s (36 k-points) to 2.0 min (80 k-points) on 16 vCPUs (AMD EPYC), summing to 4.0 min.", "r²SCAN+SOC single point with band energies (8 atoms, 135 k-points, with a search for the band edges over many further k-points): 60 s on 16 vCPUs (AMD EPYC).", "HSE06+SOC single point (8 atoms, 48 k-points): 2.3 min on 16 vCPUs (AMD EPYC).", "HSE06+SOC single point with band energies (8 atoms, 48 k-points, bands at 5 k-points): 3.4 min on 32 vCPUs (AMD EPYC).", "r²SCAN single point (8 atoms, 48 k-points): 7 s on 4 vCPUs (AMD EPYC).", "r²SCAN single point (8 atoms, 432 k-points): 19 s on 16 vCPUs (AMD EPYC).", "r²SCAN single point with band energies (8 atoms, 240 k-points, bands at 282 k-points): 36 s on 16 vCPUs (AMD EPYC).", "r²SCAN single point with band energies, 2 runs (8 atoms, 240 k-points): 30 s (bands at 6 k-points) and 34 s (bands at 13 k-points) on 4 vCPUs (AMD EPYC).", "Together these used 5.2 vCPU-hours."]}}